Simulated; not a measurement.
{"material": "amorphous SiO₂/largely crystalline HfO₂ with an oxide layer of 75% Mo and 25% Pb", "family": "dipole layers between amorphous silica and largely crystalline hafnia", "design": {"dopant": "Mo", "codopant": "Pb", "share": 25}, "added_cations_1e14_per_cm2": {"Mo": 5.44, "Pb": 1.81}, "method": "Learned potentials made this structure. NEP89 quenched the two films, and PET-MAD relaxed them, and then, with every mass set to 25 u, melted the middle of the stack at 5000 K, held it at 3200 K for 4.5 ps, cooled it to 1400 K in 9 ps and then to 100 K, and relaxed it. r²SCAN at 500 eV (PAW, Γ point, dipole correction) then relaxed it for up to 12 steps, towards 0.12 eV/Å. Atoms tagged 0 stayed where the potentials put them, and those tagged 2 moved as one body. The undoped stacks' and crystalline oxides' values were calculated beforehand in the DFT code, with the same PAW files. A threshold shift is the vacuum step of a blank, which is the same stack with a layer of HfO₂, less this stack's.", "check_against_measurements": "This method missed its check: for six elements, differences between mean shifts were 0.32 V off, where 0.25 was allowed and predicting no change gives 0.44. That supports a large change's direction, and not its size. The other quantities are unchecked. No measured shift was compared for Mo. No measured shift was compared for Pb.", "limits": "There is no silicon channel, gate metal or fixed charge, and the layer was put at the interface by hand. The potentials have no explicit long-range electrostatics. PET-MAD's energies favour large dipoles more than r²SCAN's do, so it probably exaggerates differences between layers. The slab's free faces can set its gap. The melt's height is fixed by an assumed volume for each oxide, which the added thickness mostly repeats.", "note": "This is one small glass. Its step scatters from glass to glass by 0.6 to 1.2 V, depending on the layer, so only the mean of many is a prediction. A state's shares are as the DFT code divides it among the atoms, and another division would give other shares.", "zero_of_the_shifts": "The blank only adds HfO₂ to HfO₂, which should shift nothing, yet its vacuum step lies 0.26 ± 0.05 V from that of the stack with no layer, for an unknown cause. So the zero of these shifts is unsure by about that much, and those from the blank were mostly more negative than the measured ones.", "threshold_shift_of_all_cells_V": {"mean": -0.467, "standard_error": 0.072, "cells": 124, "mean_from_the_stack_with_no_layer": -0.209}, "r2SCAN": {"vacuum_step_hafnia_less_silica_eV": -1.086, "slab_gap_eV": 2.011, "highest_filled_state_shares": {"Si": 0.0, "O": 0.94, "Hf": 0.06, "Pb": 0.0, "Mo": 0.0}, "lowest_empty_state_shares": {"Si": 0.0, "O": 0.38, "Hf": 0.02, "Pb": 0.0, "Mo": 0.58}, "threshold_shift_V": -0.54, "largest_force_left_eV_per_angstrom": 0.085, "dopants": {"Mo": {"effective_coordination_number": 4.09, "oxygen_bond_angstrom": 1.796, "share_of_its_oxygens_on_Si": 0.12, "share_of_its_oxygens_on_Hf": 0.38}, "Pb": {"effective_coordination_number": 3.74, "oxygen_bond_angstrom": 2.37, "share_of_its_oxygens_on_Si": 0.22, "share_of_its_oxygens_on_Hf": 0.0}}, "Si_O_Si_bridges": 46, "oxygens_on_one_Si": 4, "O_O_bonds": 0}, "structure_from_the_learned_potentials": {"cell_angstrom": [10.5, 10.5, 31.0], "elements": "Si Si O O Si O O Si O Si Si Si O O O O Si Si O O O O Si O O O O O Si O Si O O O O O Si O Si O Si O O O O O O O O O Si O Si Si Si Si O Si O O O O O Si Si O O O O O O Si O O O O O O Hf O O O O O Hf O O Hf O Hf O O Hf O O O Hf Hf O Hf Hf O O Hf O O O O Hf Hf O Hf Hf Hf O O O O Hf O O O O O O O Hf O Hf Hf O O Hf O O O O Hf Hf Hf O Hf O O O O O O O O O O Pb O Pb O Mo O O Mo O O Mo O O Mo O O Mo O O Mo", "tags": "1001111011100101110100101010010110101001110001111110100011100001001110101122122121122222211111211212222112122221212111122211111121222121212111221111111111111111111111111111", "positions_angstrom": [[7.16, 4.48, 13.248], [10.06, 7.42, 6.505], [2.42, 7.739, 7.643], [6.231, 5.78, 10.158], [0.986, 0.111, 13.926], [0.56, 3.526, 9.568], [5.751, 4.553, 12.432], [6.4, 3.985, 7.051], [3.616, 8.099, 9.96], [2.591, 1.739, 11.958], [8.328, 2.495, 11.557], [7.18, 6.887, 6.199], [9.618, 8.591, 7.557], [2.12, 0.858, 10.702], [2.889, 2.609, 8.568], [0.644, 9.389, 10.13], [0.575, 3.614, 11.182], [7.544, 4.943, 9.696], [6.654, 5.325, 6.109], [0.163, 5.091, 11.69], [2.307, 5.9, 5.848], [6.117, 7.909, 5.468], [5.052, 5.281, 11.17], [0.992, 3.598, 7.042], [4.181, 4.29, 10.212], [8.722, 7.001, 5.639], [9.786, 7.593, 11.695], [6.251, 1.048, 8.615], [8.091, 9.01, 7.922], [0.697, 1.192, 17.831], [3.432, 8.661, 8.494], [1.721, 1.328, 13.232], [0.163, 0.755, 15.197], [0.709, 1.144, 8.489], [1.968, 5.012, 15.174], [4.889, 4.062, 7.621], [9.354, 6.045, 11.531], [2.571, 5.163, 8.322], [4.986, 8.916, 6.093], [1.859, 7.793, 11.9], [1.53, 0.09, 9.431], [0.249, 9.678, 12.83], [0.806, 8.001, 5.601], [0.138, 6.085, 7.266], [6.625, 2.439, 6.47], [5.566, 10.252, 10.71], [7.806, 1.105, 10.946], [8.235, 5.572, 12.626], [7.752, 3.641, 10.612], [8.805, 5.904, 10.002], [3.445, 7.891, 11.539], [2.778, 10.134, 8.486], [0.507, 8.641, 11.582], [1.266, 2.675, 8.376], [3.678, 4.028, 8.688], [6.469, 0.862, 6.99], [4.182, 6.485, 11.827], [4.978, 10.454, 12.218], [7.73, 2.917, 13.029], [7.447, 4.266, 8.251], [7.717, 10.283, 6.934], [4.834, 8.659, 7.699], [3.55, 8.438, 5.406], [6.86, 0.26, 9.921], [1.484, 5.181, 7.096], [7.299, 7.582, 7.684], [4.136, 1.382, 12.228], [7.801, 9.527, 9.419], [0.428, 9.078, 17.003], [5.354, 0.035, 6.066], [3.975, 9.162, 12.38], [2.321, 7.546, 6.029], [5.309, 8.385, 18.506], [6.948, 4.695, 14.816], [3.607, 4.331, 25.542], [6.052, 7.825, 25.59], [7.671, 0.715, 21.957], [6.372, 6.073, 23.778], [7.489, 0.826, 24.058], [5.433, 5.819, 20.257], [3.651, 6.07, 23.582], [2.462, 7.821, 21.929], [5.64, 2.387, 15.71], [8.906, 9.573, 23.581], [7.489, 4.324, 24.064], [8.86, 7.826, 25.539], [3.606, 0.826, 25.533], [2.24, 7.822, 24.06], [6.047, 0.821, 25.583], [3.833, 2.377, 21.488], [10.381, 0.558, 21.74], [2.06, 9.81, 14.88], [1.082, 7.918, 20.096], [5.882, 3.698, 18.173], [8.853, 0.828, 25.534], [4.976, 8.06, 21.213], [3.778, 6.254, 21.369], [10.154, 6.073, 25.167], [5.637, 2.918, 20.844], [2.24, 4.325, 24.064], [4.905, 9.571, 25.162], [6.371, 2.576, 23.776], [1.126, 9.574, 23.78], [6.797, 4.341, 20.006], [4.898, 0.556, 21.122], [6.051, 4.32, 25.594], [0.202, 5.012, 21.084], [8.899, 2.579, 23.582], [4.902, 6.072, 25.17], [2.237, 0.825, 24.062], [3.65, 2.581, 23.583], [1.543, 4.182, 19.897], [7.492, 7.823, 24.063], [6.688, 1.068, 20.308], [1.121, 6.073, 23.773], [2.582, 1.941, 16.01], [10.291, 9.633, 19.656], [7.69, 7.768, 21.847], [1.055, 0.795, 20.253], [8.858, 4.331, 25.54], [3.653, 9.571, 23.577], [1.12, 2.574, 23.772], [2.486, 0.804, 21.956], [5.623, 0.688, 18.432], [2.934, 4.309, 21.662], [7.481, 5.525, 17.4], [3.658, 9.541, 21.51], [2.365, 9.579, 19.959], [10.152, 9.573, 25.169], [9.134, 6.018, 21.555], [0.802, 7.821, 25.59], [0.796, 0.825, 25.591], [4.902, 2.574, 25.169], [4.65, 4.921, 16.236], [0.8, 4.321, 25.59], [7.891, 2.554, 19.511], [3.609, 7.824, 25.532], [9.379, 2.41, 18.191], [10.151, 2.574, 25.167], [9.041, 9.635, 21.436], [10.23, 7.84, 21.544], [6.671, 7.712, 20.046], [6.376, 9.572, 23.77], [8.899, 6.076, 23.581], [2.427, 6.244, 19.924], [6.126, 10.454, 13.285], [9.874, 4.398, 18.046], [2.607, 2.368, 19.95], [0.134, 2.606, 19.788], [5.732, 9.747, 16.062], [8.646, 0.486, 17.757], [2.073, 3.26, 11.704], [7.327, 0.79, 14.823], [3.115, 10.105, 17.306], [1.131, 7.498, 15.145], [8.033, 2.975, 16.693], [9.135, 6.055, 17.748], [9.946, 2.53, 11.679], [8.228, 8.001, 18.154], [9.176, 9.322, 17.316], [8.558, 9.21, 15.716], [7.396, 9.638, 20.034], [1.711, 0.583, 16.452], [2.238, 4.35, 17.97], [7.679, 4.553, 21.857], [4.925, 9.835, 17.561], [10.48, 6.854, 18.834], [9.713, 6.537, 16.189], [2.94, 5.265, 16.579], [2.717, 7.012, 16.806], [8.038, 6.079, 19.803], [6.391, 3.754, 16.451]]}, "structure_after_r2SCAN": {"cell_angstrom": [10.5, 10.5, 31.0], "elements": "Si Si O O Si O O Si O Si Si Si O O O O Si Si O O O O Si O O O O O Si O Si O O O O O Si O Si O Si O O O O O O O O O Si O Si Si Si Si O Si O O O O O Si Si O O O O O O Si O O O O O O Hf O O O O O Hf O O Hf O Hf O O Hf O O O Hf Hf O Hf Hf O O Hf O O O O Hf Hf O Hf Hf Hf O O O O Hf O O O O O O O Hf O Hf Hf O O Hf O O O O Hf Hf Hf O Hf O O O O O O O O O O Pb O Pb O Mo O O Mo O O Mo O O Mo O O Mo O O Mo", "tags": "1001111011100101110100101010010110101001110001111110100011100001001110101122122121122222211111211212222112122221212111122211111121222121212111221111111111111111111111111111", "positions_angstrom": [[7.153, 4.368, 13.275], [10.06, 7.42, 6.505], [2.42, 7.739, 7.643], [6.237, 5.73, 10.187], [1.049, -0.088, 13.961], [0.597, 3.516, 9.598], [5.743, 4.504, 12.462], [6.4, 3.985, 7.051], [3.631, 8.061, 9.942], [2.577, 1.649, 12.01], [8.317, 2.429, 11.552], [7.18, 6.887, 6.199], [9.618, 8.591, 7.557], [2.082, 0.818, 10.727], [2.889, 2.609, 8.568], [0.637, 9.345, 10.111], [0.574, 3.548, 11.214], [7.54, 4.888, 9.718], [6.654, 5.325, 6.109], [0.154, 5.018, 11.744], [2.307, 5.9, 5.848], [6.117, 7.909, 5.468], [5.054, 5.232, 11.192], [0.992, 3.598, 7.042], [4.169, 4.264, 10.222], [8.722, 7.001, 5.639], [9.775, 7.522, 11.699], [6.251, 1.048, 8.615], [8.091, 9.01, 7.922], [0.676, 0.767, 17.864], [3.432, 8.661, 8.494], [1.798, 1.154, 13.317], [0.23, 0.475, 15.264], [0.709, 1.144, 8.489], [2.039, 4.501, 15.234], [4.889, 4.062, 7.621], [9.346, 5.969, 11.569], [2.571, 5.163, 8.322], [4.986, 8.916, 6.093], [1.848, 7.708, 11.844], [1.515, 0.072, 9.433], [0.266, 9.592, 12.812], [0.806, 8.001, 5.601], [0.138, 6.085, 7.266], [6.625, 2.439, 6.47], [5.551, 10.204, 10.697], [7.791, 1.042, 10.948], [8.225, 5.481, 12.663], [7.723, 3.563, 10.602], [8.814, 5.821, 10.036], [3.433, 7.838, 11.514], [2.778, 10.134, 8.486], [0.499, 8.569, 11.557], [1.266, 2.675, 8.376], [3.678, 4.028, 8.688], [6.469, 0.862, 6.99], [4.188, 6.448, 11.83], [4.957, 10.394, 12.204], [7.727, 2.826, 13.02], [7.447, 4.266, 8.251], [7.717, 10.283, 6.934], [4.834, 8.659, 7.699], [3.55, 8.438, 5.406], [6.839, 0.23, 9.915], [1.484, 5.181, 7.096], [7.299, 7.582, 7.684], [4.14, 1.329, 12.211], [7.788, 9.505, 9.416], [0.468, 8.681, 16.985], [5.354, 0.035, 6.066], [3.93, 9.122, 12.352], [2.321, 7.546, 6.029], [5.357, 7.86, 18.517], [6.946, 4.485, 14.857], [3.575, 3.826, 25.66], [6.021, 7.32, 25.708], [7.633, 0.207, 22.057], [6.34, 5.569, 23.896], [7.457, 0.321, 24.176], [5.408, 5.303, 20.432], [3.62, 5.565, 23.7], [2.427, 7.336, 22.048], [5.738, 2.105, 15.722], [8.874, 9.068, 23.699], [7.458, 3.82, 24.182], [8.828, 7.321, 25.657], [3.574, 0.321, 25.651], [2.209, 7.318, 24.178], [6.016, 0.316, 25.701], [3.794, 1.885, 21.605], [10.342, 0.074, 21.879], [2.083, 9.511, 14.864], [1.069, 7.446, 20.226], [6.03, 3.406, 18.214], [8.822, 0.323, 25.652], [4.92, 7.578, 21.274], [3.734, 5.753, 21.488], [10.122, 5.568, 25.285], [5.584, 2.413, 20.902], [2.209, 3.82, 24.182], [4.874, 9.066, 25.279], [6.339, 2.071, 23.894], [1.094, 9.069, 23.898], [6.778, 3.832, 20.15], [4.876, 0.068, 21.282], [6.02, 3.816, 25.711], [0.155, 4.544, 21.149], [8.868, 2.074, 23.7], [4.871, 5.567, 25.287], [2.206, 0.32, 24.18], [3.619, 2.076, 23.701], [1.511, 3.698, 19.981], [7.46, 7.318, 24.181], [6.648, 0.548, 20.416], [1.09, 5.568, 23.891], [2.701, 1.476, 16.193], [10.29, 9.178, 19.78], [7.639, 7.264, 21.955], [1.017, 0.313, 20.394], [8.826, 3.826, 25.657], [3.622, 9.066, 23.695], [1.089, 2.069, 23.89], [2.449, 0.312, 22.07], [5.528, 0.166, 18.567], [2.888, 3.819, 21.775], [7.57, 5.236, 17.3], [3.62, 9.061, 21.632], [2.36, 9.1, 20.067], [10.121, 9.068, 25.287], [9.086, 5.539, 21.652], [0.771, 7.316, 25.707], [0.765, 0.32, 25.709], [4.871, 2.069, 25.286], [4.662, 4.536, 16.357], [0.769, 3.816, 25.708], [7.851, 2.033, 19.586], [3.578, 7.319, 25.65], [9.349, 1.948, 18.268], [10.12, 2.069, 25.284], [9.018, 9.146, 21.542], [10.19, 7.351, 21.652], [6.608, 7.211, 20.169], [6.345, 9.067, 23.888], [8.868, 5.571, 23.699], [2.411, 5.762, 20.037], [6.088, 10.342, 13.288], [9.842, 3.946, 18.178], [2.574, 1.889, 20.065], [0.096, 2.104, 19.872], [5.746, 9.374, 16.131], [8.615, 0.042, 17.739], [2.039, 3.168, 11.799], [7.308, 0.454, 14.893], [3.097, 9.548, 17.351], [1.235, 7.146, 15.191], [8.111, 2.633, 16.71], [9.216, 5.626, 17.787], [9.935, 2.456, 11.654], [8.349, 7.582, 18.107], [9.194, 8.911, 17.24], [8.601, 8.781, 15.636], [7.377, 9.122, 20.112], [1.741, 0.151, 16.541], [2.212, 3.898, 18.061], [7.669, 4.052, 21.968], [4.91, 9.328, 17.623], [10.495, 6.414, 18.94], [9.944, 6.038, 16.266], [2.941, 4.805, 16.664], [2.693, 6.562, 16.863], [7.992, 5.606, 19.86], [6.501, 3.467, 16.478]]}, "run_times": ["melt and quench of 2 cells with the learned potential PET-MAD, 64 runs (172 atoms): 2,298 to 9,386 s each on 4 vCPUs (AMD EPYC, Intel Xeon).", "r²SCAN relaxation, 128 runs (172 atoms): 112 to 1,208 s each on 16 vCPUs (AMD EPYC, Intel Xeon).", "HSE06 single point, 4 runs (172 atoms): 526 to 946 s each on 16 vCPUs (AMD EPYC, Intel Xeon)."]}